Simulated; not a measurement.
{"formula": "K2AuAsS4", "space_group": "P2_1/m", "property": "dielectric response", "method": {"name": "r²SCAN perturbation theory for the field, and r²SCAN+rVV10 finite displacements for the vibrations, at 0 K", "program": "dft", "known_error": "In our tests against measurements, in r²SCAN, electronic permittivities under 5, in transition metals' compounds, were typically 10% off (4 crystals), and static ones under 20 were 4% off (85, mostly measured at room temperature)."}, "notes": ["In our tests on crystals that have gaps under 1.5 eV and no Pb or Bi, the electronic permittivity was up to 40% off.", "The indices and the reflectance, at normal incidence, hold well below the gap and above the vibrations, and the polarisability is by Clausius and Mossotti's relation. A single permittivity is a mean over directions, and the single index and the reflectance follow from the mean electronic permittivity. The principal indices are listed lowest first, and the birefringence is their spread.", "Tensors have x along a and y in the plane of a and b, and a Born tensor is that of the atom at its site's listed position, with a row for each direction of the field. An element's sites are numbered in the structure's order.", "The listed frequencies are harmonic, at Γ and transverse, with each degenerate set given once. Stability away from Γ wasn't calculated.", "The values leave out spin–orbit coupling."], "caution": "Some of these results are doubtful; see the notes after them.", "values": {"static_permittivity": 8.58, "electronic_permittivity": 4.65, "ionic_permittivity": 3.94, "refractive_index": 2.16, "principal_refractive_indices": [1.988, 2.19, 2.278], "birefringence": 0.29, "reflectance_below_the_gap": 0.134, "electronic_polarisability_Å3_per_formula_unit": 27.4, "static_permittivity_tensor": [[7.06, 0, 0.35], [0, 11.6, 0], [0.35, 0, 7.07]], "electronic_permittivity_tensor": [[4.09, 0, 0.31], [0, 5.19, 0], [0.31, 0, 4.67]], "born_charges_e": [{"site": "K1", "mean": 1.21, "tensor": [[1.2, 0, 0.08], [0, 1.1, 0], [-0.07, 0, 1.32]]}, {"site": "K2", "mean": 1.3, "tensor": [[1.3, 0, -0.09], [0, 1.29, 0], [0.1, 0, 1.32]]}, {"site": "Au", "mean": 0.25, "tensor": [[-0.1, 0.12, 0.2], [0.18, 0.28, -0.25], [0.16, 0.06, 0.57]]}, {"site": "As", "mean": 2.9, "tensor": [[2.89, 0, -0.17], [0, 2.98, 0], [0.56, 0, 2.83]]}, {"site": "S1", "mean": -1.38, "tensor": [[-1.86, 0, 0.6], [0, -1.0, 0], [0.19, 0, -1.28]]}, {"site": "S2", "mean": -1.64, "tensor": [[-1.11, 0, -0.27], [0, -1.09, 0], [-0.37, 0, -2.72]]}, {"site": "S3", "mean": -1.32, "tensor": [[-1.16, 0.44, -0.17], [0.85, -1.78, 0.27], [-0.28, 0.13, -1.02]]}], "infrared_active_frequencies_cm-1": [23, 37, 45, 54, 68, 71, 73, 91, 96, 109, 118, 126, 131, 145, 174, 184, 189, 217, 340, 351, 383, 384, 419, 448], "permittivity_that_each_adds": [0.65, 0.05, 0.01, 0.14, 0.08, 0.72, 0.46, 0.25, 0.12, 0.24, 0.08, 0.0, 0.07, 0.19, 0.05, 0.09, 0.09, 0.12, 0.0, 0.03, 0.03, 0.19, 0.13, 0.13], "other_optical_frequencies_cm-1": [48, 48, 56, 74, 78, 82, 101, 115, 123, 131, 139, 162, 182, 190, 212, 329, 336, 386, 394, 421, 450], "highest_polar_longitudinal_frequency_cm-1": 469}, "structure": {"cell": {"a": 6.48, "b": 6.84, "c": 9.457, "beta": 91.64}, "sites": [["K", "2e", 0.1971, 0.25, 0.5352], ["K", "2e", 0.5486, 0.25, 0.1622], ["Au", "2a", 0, 0, 0], ["As", "2e", 0.7183, 0.25, 0.7195], ["S", "2e", 0.4368, 0.25, 0.8319], ["S", "2e", 0.6894, 0.25, 0.4935], ["S", "4f", 0.0985, 0.0159, 0.2349]], "relaxed_in": "r²SCAN+rVV10", "starting_structure": "a calculated one from the Materials Project"}, "ground_state": {"method": "r²SCAN+rVV10", "program": "dft", "energy_above_hull_meV_per_atom": 0, "magnetic_order": "none"}, "notes_on_the_results": {"notes": ["The least direct gap is only 1.05 eV in r²SCAN+rVV10, whose gaps are usually too narrow, so the electronic permittivity and the figures that grow with it may be too large. In our tests r²SCAN's ε∞ was 7% above measurement in GaAs, but 29% in Cu₂O, whose band edge has d states.", "Of the 3.94 that the ions add to the mean permittivity, 0.72 comes from the vibration at 71 cm⁻¹ (kinetic energy 56% K and 35% Au), 0.65 from that at 23 cm⁻¹ (59% Au and 34% S) and 0.46 from that at 73 cm⁻¹ (77% K and 21% Au). The polar vibrations' mean frequency, weighted by what each adds and taken over inverse squares, is 49 cm⁻¹.", "The lowest optical vibration's kinetic energy is 59% Au and 34% S, and the highest one's 63% S and 37% As.", "The structure's symmetry forbids piezoelectricity.", "The remaining notes are on the crystal's structure and ground state.", "At its size, the gap in r²SCAN+rVV10 is typically 20 to 40% too narrow, by our tests, and can be under half the real one."]}, "run_times": {"this_property": ["r²SCAN+rVV10 finite-difference Γ-point phonons with their ground state, 2 runs (16 atoms): 3.1 min (60 k-points) and 9.4 min (240 k-points) on 16 vCPUs (AMD EPYC).", "r²SCAN DFPT permittivity and Born charges with their ground state (16 atoms, 60 k-points, further k-points of its own for the field's response): 99 s on 16 vCPUs (AMD EPYC).", "Together these used 3.8 vCPU-hours."]}}